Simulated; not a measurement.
{"formula": "Mn2O3F", "space_group": "Amm2", "property": "plasma frequency and Fermi velocity", "method": {"name": "r²SCAN+U (U = 1.7 eV on Mn)", "program": "The DFT code and BoltzTraP2 26.3.1", "known_error": "In our tests on 28 metals, its plasma frequencies missed the measured ones by 13% in the median and were mostly too high, most of all in the magnets Fe and FeSn, at 1.7 and 2.6 times the measured."}, "notes": ["BoltzTraP2 interpolated the bands from 505 irreducible k-points. The sums over the Fermi surface are at 300 K, without spin–orbit coupling. The plasma frequency is Drude's, unscreened. All electrons are taken to have one mean free path λ, which isn't calculated. Correlations that make electrons heavier are left out.", "These figures depend on the U, and this method can leave a real Mott insulator metallic.", "These are the figures of the magnetic order that is given, and can change much with that order.", "The remaining notes are on the crystal's structure and ground state.", "r²SCAN+U can choose the wrong magnetic order, or give one to a crystal that really has none."], "caution": "Some of these results are doubtful; see the notes after them.", "values": {"plasma_frequency_eV": 1.13, "rms_fermi_velocity_1e5_m_per_s": 2.18, "resistivity_times_mean_free_path_1e-16_ohm_m2": 92.5, "lowest_plasma_frequency_eV": 0.63, "highest_plasma_frequency_eV": 1.53, "resistivity_times_mean_free_path_along_best_axis_1e-16_ohm_m2": 48.0, "resistivity_times_mean_free_path_along_worst_axis_1e-16_ohm_m2": 278, "spin_polarisation_of_current_percent": 100}, "structure": {"cell": {"a": 8.895, "b": 6.229, "c": 6.506}, "sites": [["Mn", "2a", 0, 0, 0], ["Mn", "2b", 0.5, 0, 0.4831], ["Mn", "4c", 0.1665, 0, 0.4745], ["Mn", "4c", 0.3323, 0, 0.9517], ["O", "2a", 0, 0, 0.2867], ["O", "4c", 0.3306, 0, 0.6642], ["O", "4e", 0.5, 0.1957, 0.9574], ["O", "8f", 0.1672, 0.1916, 0.979], ["F", "2a", 0, 0, 0.701], ["F", "4c", 0.3431, 0, 0.2567]], "relaxed_in": "r²SCAN+U (U = 1.7 eV on Mn)", "starting_structure": "a calculated one from the Materials Project"}, "ground_state": {"method": "r²SCAN+U", "program": "dft", "energy_above_hull_meV_per_atom": 46, "magnetic_order": "ferromagnetic", "kind_of_order_is_decided_in_this_method": false}, "notes_on_the_results": {"notes": ["The plasma frequency is 1.53 eV along c, 1.04 along b and 0.63 along a, with a root mean square of 1.13.", "The resistivity times λ is 48.0 × 10⁻¹⁶ Ω m² along c, 125 along b and 278 along a, with a harmonic mean of 92.5.", "The mean plasma frequency is 1.13 eV for the majority spin and 0.00 eV for the minority spin, which add in squares. In these sums the two spins have 0.10 and 0.00 states per eV and atom. With one relaxation time, the current's spin polarisation is 100%, in favour of the majority spin.", "In this method it has few carriers, whose number rests on a slight overlap of the bands, so these figures are only rough.", "The remaining notes are on the crystal's structure and ground state.", "Another structure of this formula, one from the Materials Project in space group Amm2 too but with its atoms arranged differently, lies 12 meV per atom below the crystal.", "The crystal comes out as a metal with its U, which suits insulators: a U favours moments, and an order of charges or orbitals that would open a gap can be missed."]}, "run_times": {"this_property": ["r²SCAN+U single point with band energies, 5 runs (18 atoms, 486 k-points, spin-polarised): from 69 s (bands at 80 k-points) to 2.3 min (bands at 505 k-points) on 16 vCPUs (Intel Xeon), summing to 8.6 min.", "BoltzTraP2, band interpolation and Boltzmann transport, 3 runs (18 atoms, 3 bands): from 2 s (200 irreducible k-points) to 3 s (505 irreducible k-points) on 4 vCPUs (AMD EPYC), summing to 8 s.", "Together these used 2.3 vCPU-hours."]}}